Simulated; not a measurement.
{"formula": "C6H7NO6S2", "space_group": "P-1", "property": "relaxed structure and formation energy", "method": {"name": "r²SCAN+rVV10", "program": "dft", "known_error": "On molecular and organic crystals with hydrogen in our tests, none with a Hubbard U, it put 14 formation energies 0.1 eV per atom below their measured enthalpies, and made volumes 5% too small, on average. Its competing phases and elements may have used any of our builds. Put on one zero, their energies agreed within 0.13 meV per atom in nine of ten, but about one magnetic run in fifty ended in another state."}, "notes": ["The hull is built from a list of measured and predicted phases of these elements, in the same method. Most of those were relaxed by a learned potential and then loosely by DFT, which in a few left the potential's cell as it was.", "The formation energy leaves out zero-point energy, which matters with so much hydrogen.", "The cohesive energy is relative to free atoms, and not to free molecules.", "An organic compound can lie far above the hull and still keep, since its bonds change only over high barriers.", "The groups are judged by their atoms' distances, and leave out bonds to metals.", "A label such as C1 counts that element's sites, in the structure's order.", "The formation energy is relative to graphite, H₂ molecules, O₂ molecules, N₂ molecules and orthorhombic S₈.", "Our list of phases has no other structure of this formula, so none was compared.", "In a crystal of molecules, the gap in r²SCAN+rVV10 was typically 35 to 45% narrower than by G₀W₀ in our tests."], "values": {"formation_energy_eV_per_atom": -0.416, "energy_above_hull_meV_per_atom": 357, "cohesive_energy_eV_per_atom": 4.54, "band_gap_eV": 4.14, "gap_is_direct": false, "least_direct_gap_eV": 4.17, "density_g_per_cm3": 1.85, "volume_Å3_per_atom": 10.32, "magnetic_order": "none", "covalent_groups_of_non_metals_per_formula_unit": {"C6H5NO5S2": 1, "H2O": 1}, "dimensions_of_bonding": 0, "is_polar": false, "nearest_neighbours_Å": {"H–O": 0.97, "C–H": 1.08, "C–C": 1.38, "O–N": 1.41, "O–S": 1.43}, "neighbours": {"C1 and C3": "2 C at 1.38 to 1.40 Å (121 to 122° apart) and 1 S at 1.76 to 1.77 Å", "C2, C4, C5 and C6": "1 H at 1.08 Å and 2 C at 1.38 to 1.39 Å (C–C–C 117 to 121°)", "H1, H2, H3 and H5": "1 C at 1.08 Å", "H4 and H7": "1 O at 0.97 Å, facing 1 O at 1.89 to 1.90 Å (O–H···O 147 to 158°)", "H6": "1 O at 1.01 Å, facing 1 O at 1.54 Å (O–H···O 170°)", "O1, O2, O3 and O4": "1 S at 1.43 to 1.44 Å", "O5": "1 H at 1.01 Å and 1 N at 1.41 Å", "O6": "2 H at 0.97 Å (106° apart)", "N": "1 O at 1.41 Å and 2 S at 1.73 and 1.76 Å", "S1 and S2": "2 O at 1.43 to 1.44 Å (119 to 120° apart), 1 N at 1.73 to 1.76 Å and 1 C at 1.76 to 1.77 Å"}, "lowest_mixture_of_other_formulas": [{"formula": "NH4HCO3", "space_group": "Pccn", "share_of_atoms": 0.455, "formation_energy_eV_per_atom": -0.965, "structure_is_from": "the Materials Project"}, {"formula": "C", "share_of_atoms": 0.182}, {"formula": "CO2", "space_group": "Pa-3", "share_of_atoms": 0.136, "formation_energy_eV_per_atom": -1.384, "structure_is_from": "the Materials Project"}, {"formula": "H2O", "space_group": "R-3", "share_of_atoms": 0.136, "formation_energy_eV_per_atom": -1.067, "structure_is_from": "the Materials Project"}, {"formula": "S", "share_of_atoms": 0.091}], "energy_above_that_mixture_meV_per_atom": 357}, "measured": ["Measured at 120 K: a = 7.288 Å, b = 8.168 Å, c = 8.357 Å, α = 93.74°, β = 107.82° and γ = 92.78° (Patel et al., Organic & biomolecular chemistry, 2011; COD 7151791). The relaxed volume is 3.7% smaller. In the measured cell, the relaxed fractional coordinates put every atom but H within 0.11 Å of its measured place, and every H within 0.24 Å. A measured place of H is often rough, above all where it was found with X-rays, which hardly see H and put it too near the atom that it is bonded to.", "Measured: volume 10.71 Å³/atom (120 K, diffraction)."], "structure": {"cell": {"a": 7.128, "b": 8.116, "c": 8.27, "alpha": 93.73, "beta": 107.46, "gamma": 92.96}, "sites": [["C", "2i", 0.1737, 0.2807, 0.4203], ["C", "2i", 0.199, 0.3234, 0.5906], ["C", "2i", 0.206, 0.3982, 0.3138], ["C", "2i", 0.2556, 0.4884, 0.6512], ["C", "2i", 0.2625, 0.5622, 0.3733], ["C", "2i", 0.2854, 0.6059, 0.5443], ["H", "2i", 0.177, 0.231, 0.6732], ["H", "2i", 0.2915, 0.6523, 0.2912], ["H", "2i", 0.279, 0.5242, 0.7846], ["H", "2i", 0.2895, 0.7775, 0.0224], ["H", "2i", 0.3304, 0.7329, 0.5946], ["H", "2i", 0.4253, -0.0129, 0.1696], ["H", "2i", 0.5105, 0.7707, 0.0363], ["O", "2i", 0.0335, 0.6822, 0.9978], ["O", "2i", 0.1169, 0.928, 0.7678], ["O", "2i", 0.1842, 0.9521, 0.4066], ["O", "2i", 0.3216, 0.3705, 0.037], ["O", "2i", 0.4049, 0.1, 0.2192], ["O", "2i", 0.4216, 0.806, 0.0982], ["N", "2i", 0.2004, 0.1099, 0.149], ["S", "2i", 0.0925, 0.0828, 0.312], ["S", "2i", 0.1684, 0.3134, 0.1036]], "relaxed_in": "r²SCAN+rVV10", "before_relaxation": {"source": "a measured one from the Crystallography Open Database", "space_group": "P-1", "cell": {"a": 7.288, "b": 8.168, "c": 8.357, "alpha": 93.74, "beta": 107.82, "gamma": 92.78}, "sites": [["C", "2i", 0.1791, 0.2794, 0.4204], ["C", "2i", 0.2049, 0.3216, 0.5893], ["C", "2i", 0.206, 0.3965, 0.314], ["C", "2i", 0.2579, 0.4855, 0.6487], ["C", "2i", 0.2583, 0.56, 0.3727], ["C", "2i", 0.283, 0.603, 0.5422], ["H", "2i", 0.1872, 0.2416, 0.6619], ["H", "2i", 0.2765, 0.6397, 0.3], ["H", "2i", 0.2773, 0.518, 0.7643], ["H", "2i", 0.306, 0.783, 0.022], ["H", "2i", 0.3175, 0.7143, 0.5861], ["H", "2i", 0.4342, 0.0144, 0.18], ["H", "2i", 0.498, 0.778, 0.036], ["O", "2i", 0.0319, 0.6845, 0.9916], ["O", "2i", 0.1032, 0.9307, 0.7618], ["O", "2i", 0.1956, 0.9545, 0.4062], ["O", "2i", 0.3125, 0.3679, 0.0375], ["O", "2i", 0.4018, 0.1021, 0.2187], ["O", "2i", 0.4193, 0.8095, 0.0885], ["N", "2i", 0.1985, 0.1108, 0.1503], ["S", "2i", 0.1017, 0.0824, 0.3136], ["S", "2i", 0.1659, 0.312, 0.1053]]}}, "notes_on_the_results": {"notes": ["DFT reaches this structure both by itself and after a learned potential has taken the relaxation's first steps. No distortion of lower symmetry was looked for, except any that an order of spins or orbitals brings, so the crystal may be unstable against one.", "The strongest bonds, judged by their lengths, form separate C₆H₅O₅NS₂ and H₂O groups, and the shortest contact between those is H–O at 1.54 Å. Between atoms other than H it is O–O at 2.55 Å.", "The relaxed crystal is itself among the listed phases, and the Materials Project or the COD lists a sample in its space group.", "No moments survive from a start with parallel spins.", "The band gap is indirect, from the zone-boundary point k = (0, 0.5, 0) to the zone-boundary point k = (0.5, −0.5, 0). The least direct gap lies at the zone-boundary point k = (0.5, −0.5, 0). Here k is in the reciprocal axes of the conventional cell."]}, "run_times": {"relaxation_and_ground_state": ["The learned potential PET-MAD, first guess at the structure, which DFT may not use (44 atoms): 34 s on 4 vCPUs (AMD EPYC).", "r²SCAN+rVV10 single point, 2 runs (44 atoms, spin-polarised): 14 s (3×3×3 k-mesh) and 17 s (24 k-points) on 16 vCPUs (AMD EPYC).", "r²SCAN+rVV10 relaxation, 4 runs (44 atoms): from 10 s (24 k-points, 2 steps) to 31 s (3×3×3 k-mesh, 17 steps) on 16 vCPUs (AMD EPYC), summing to 84 s.", "r²SCAN+rVV10 single point with band energies, 3 runs (44 atoms, 24 k-points): from 10 s (bands at 15 k-points) to 22 s (bands at 108 k-points) on 16 vCPUs (AMD EPYC), summing to 46 s.", "Together these used 45 vCPU-minutes."]}}